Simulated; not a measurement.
{"reaction": "VCl3(NEt2) → VCl3 + NEt2", "what": "Loss of NEt2 from trichloro(diethylamido)vanadium as a radical, in the gas", "ligands": {"NEt2": "diethylamido"}, "about": "Each species is calculated as one uncharged molecule in vacuum, in its lowest form found, whatever its form in a real solid, liquid or vapour. Molecules are chosen to fill series, and some have never been made.", "series": ["Loss of NEt2 from MCl3(NEt2) as a radical, in the gas", "Loss of X from VCl3X as a radical, in the gas"], "method": {"program": "The DFT code, in Gaussian basis sets, with all electrons and scalar relativity (X2C).", "structures": "Shapes, conformers and spins were searched with the learned potential OrbMol-v2. The lowest few of each spin were then relaxed in PBE0-D3(BJ), which also gave the harmonic vibrations. That used x2c-TZVPPall on C and H, and the energies' basis on other atoms.", "energies": "Single points on those structures, each with a search for lower electronic states, in x2c-TZVPPall (quadruple zeta from K on) with added diffuse functions, and with no counterpoise correction. Open shells are unrestricted, and so is a singlet where that lowers it. Each species has the spin that is lowest in ωB97M-V, which is the main method. ωB97M(2) is a double hybrid. Its second-order term can fail badly for a partly filled d shell, above all in the first row.", "CCSD(T)": "On restricted Hartree–Fock orbitals, in x2c-TZVPPall, plus MP2's change on going to x2c-QZVPPall with added diffuse functions. Hf to Hg instead have cc-pwCVTZ-PP and cc-pwCVQZ-PP, with core potentials. The valence is correlated, with any shells just under it, and the rest is frozen. It isn't extrapolated to a complete basis. Where CCSD(T)'s reference wasn't Hartree–Fock's lowest determinant, both runs of MP2 kept that reference, by maximum overlap. ", "thermal_terms": "An ideal gas at 1 bar, of rigid rotors with PBE0-D3(BJ)'s unscaled harmonic vibrations. The entropy of modes under about 100 cm⁻¹ is damped by Grimme's formula. Only one conformer counts, so entropies and free energies of floppy molecules are rough. All the methods share these terms, and the spin–orbit shift.", "charges_and_bond_orders": "Intrinsic charges and spin populations come from the DFT code's own form of intrinsic atomic orbitals, and bond orders are Wiberg–Mayer indices in similar orbitals.", "spin_orbit_coupling": "Only degenerate radicals' first-order lowering is counted, from their PBE0 orbitals, or for a free atom from the DFT code's built-in PBE atom."}, "check_against_measurements": "This reaction counts as unchecked, as the check had too few cases like it. On 30 measured transition metals' bond enthalpies (nearly all to F, Cl or methyl, and none of them to Zr or Hf), ωB97M-V is off by a mean of 18 kJ/mol (4.8%), and passes the marks that were set beforehand.", "check_of_the_search": "Of 139 random reactions that were searched again, with 2.5 times the effort and other random starts, 0 of 263 species and 2 of 32 saddles came out over 4 kJ/mol lower. The largest fall in a barrier was 41 kJ/mol (13%). The reaction enthalpies moved by a mean of 0.1 kJ/mol (0.04%). That leaves out 1 whose repeat hadn't ended.", "doubts": ["Some of these results are doubtful; see the notes after them."], "products_less_reactants": {"enthalpy_at_298_K_kJ_per_mol": {"ωB97M-V": 245.6, "PBE0-D3(BJ)": 256.2, "r²SCAN-D4": 281.8, "ωB97M(2)": 299.5, "CCSD(T)": 297.4}, "agreement": "The 5 values agree on its sign. They span 54 kJ/mol, or 22% of ωB97M-V's.", "its_parts_kJ_per_mol": {"ωB97M-V electronic energy": 259.0, "spin–orbit shift": -1.0, "PBE0-D3(BJ) zero-point energy": -14.5, "heating to 298 K": 2.1}, "PBE0-D3(BJ)_entropy_at_298_K_J_per_mol_K": 186, "ωB97M-V_Gibbs_energy_at_1_bar_kJ_per_mol": {"298 K": 190, "500 K": 151, "700 K": 114}, "D3(BJ)_dispersion's_part_of_PBE0's_value_kJ_per_mol": 25.6}, "the_broken_bond_in_PBE0-D3(BJ)": {"ligand": "NEt2", "distances_Å": {"V–N": 1.782}, "bond_order": 1.25, "relaxed_force_constant_N_per_m": 382, "ligand's_intrinsic_charge_e": 0.01, "ligand's_Bader_charge_e": -0.18, "electronic_energy_to_part_the_unrelaxed_fragments_kJ_per_mol": 309, "their_relaxation_afterwards_kJ_per_mol": {"the rest": -22, "the ligand": -17}}, "ceilings_on_the_rate": {"method": "A rough ceiling, as no path was searched: the equilibrium constant, times the rate at which the two products would rejoin if every collision of hard spheres 5 Å across did so, and at most kT/h. A barrier to rejoining, a change of spin or the need to line up makes the real rate lower, perhaps by powers of ten. It's the forward rate alone, in the high-pressure limit, so a small molecule at a reactor's pressure can be far slower, and a surface far faster. The rates aren't checked against measurements, and an error of 10 kJ/mol changes one 8-fold at 300 °C. The methods share their entropies, whose error can be tenfold too, and isn't in the spread.", "200 °C": {"log10_of_the_rate_per_s": {"ωB97M-V": -7.5, "PBE0-D3(BJ)": -8.7, "r²SCAN-D4": -11.5, "ωB97M(2)": -13.5, "CCSD(T)": -13.3}, "spread_across_methods_in_powers_of_ten": 6.0, "in_ωB97M-V": {"set_by": "the products' parting", "ΔH_kJ_per_mol": 244, "log10_of_the_prefactor_of_exp(−ΔH/RT)_per_s": 19.4}}, "300 °C": {"log10_of_the_rate_per_s": {"ωB97M-V": -2.8, "PBE0-D3(BJ)": -3.8, "r²SCAN-D4": -6.1, "ωB97M(2)": -7.8, "CCSD(T)": -7.6}, "spread_across_methods_in_powers_of_ten": 4.9, "in_ωB97M-V": {"set_by": "the products' parting", "ΔH_kJ_per_mol": 243, "log10_of_the_prefactor_of_exp(−ΔH/RT)_per_s": 19.3}}, "400 °C": {"log10_of_the_rate_per_s": {"ωB97M-V": 0.5, "PBE0-D3(BJ)": -0.4, "r²SCAN-D4": -2.4, "ωB97M(2)": -3.7, "CCSD(T)": -3.6}, "spread_across_methods_in_powers_of_ten": 4.2, "in_ωB97M-V": {"set_by": "the products' parting", "ΔH_kJ_per_mol": 242, "log10_of_the_prefactor_of_exp(−ΔH/RT)_per_s": 19.2}}}, "species": [{"species": "VCl3(NEt2)", "name": "trichloro(diethylamido)vanadium", "formula": "C4H10Cl3NV", "spin": "doublet", "⟨S²⟩_in_ωB97M-V": 0.806, "starts_relaxed": {"by the learned potential": 32, "by DFT, until clearly higher": 3}, "in_PBE0-D3(BJ)": {"bonds_to_the_centre": [{"ligand": "Cl", "count": 3, "distances_Å": {"V–Cl": 2.16}, "bond_order": 0.94, "relaxed_force_constant_N_per_m": 242, "ligand's_intrinsic_charge_e": -0.38}, {"ligand": "NEt2", "count": 1, "distances_Å": {"V–N": 1.782}, "bond_order": 1.25, "relaxed_force_constant_N_per_m": 382, "ligand's_intrinsic_charge_e": 0.01}], "angles_degrees": {"Cl–V–Cl": [110, 111, 116], "Cl–V–N": [104, 107, 109]}, "centre's_charge_e": {"intrinsic": 1.19, "Bader": 1.87}, "centre's_intrinsic_spin_population": 1.2, "dipole_moment_D": 4.78, "highest_filled_level_eV": -7.31, "orbital_gap_eV": 3.81, "zero_point_energy_kJ_per_mol": 376.9, "entropy_at_298_K_J_per_mol_K": 492, "strongest_harmonic_infrared_bands_[cm⁻¹,km/mol]": [[394, 46], [475, 220], [554, 36], [3059, 39], [3139, 46]], "atoms_Å": "V 0.000 0.000 0.000; Cl -0.455 -2.095 0.260; Cl -1.836 1.151 -0.099; Cl 1.448 0.663 1.474; C 0.187 1.963 -3.185; C 1.057 1.579 -2.001; N 0.830 0.210 -1.563; C 1.468 -0.829 -2.356; C 2.904 -1.079 -1.925; H 0.392 2.993 -3.478; H -0.868 1.881 -2.922; H 0.378 1.324 -4.048; H 2.121 1.699 -2.236; H 0.852 2.252 -1.163; H 1.433 -0.529 -3.408; H 0.885 -1.744 -2.260; H 2.937 -1.435 -0.894; H 3.358 -1.835 -2.566; H 3.507 -0.172 -1.991"}}, {"species": "VCl3", "name": "vanadium trichloride", "formula": "Cl3V", "spin": "triplet", "⟨S²⟩_in_ωB97M-V": 2.016, "spins_tried": ["singlet", "triplet"], "electronic_energies_of_other_low_spins_over_this_one_kJ_per_mol": {"broken-symmetry singlet (a mixture of spins, with ⟨S²⟩ = 0.93 in ωB97M-V)": {"ωB97M-V": 37.4, "PBE0-D3(BJ)": 37.2, "r²SCAN-D4": 33.5, "ωB97M(2)": 37.1}}, "starts_relaxed": {"by the learned potential": 22, "by DFT, until clearly higher": 10}, "in_PBE0-D3(BJ)": {"bonds_to_the_centre": [{"ligand": "Cl", "count": 1, "distances_Å": {"V–Cl": 2.143}, "bond_order": 0.99, "relaxed_force_constant_N_per_m": 260, "ligand's_intrinsic_charge_e": -0.38}, {"ligand": "Cl", "count": 2, "distances_Å": {"V–Cl": 2.154}, "bond_order": 0.94, "relaxed_force_constant_N_per_m": 244, "ligand's_intrinsic_charge_e": -0.4}], "angles_degrees": {"Cl–V–Cl": [114, 123]}, "centre's_charge_e": {"intrinsic": 1.19, "Bader": 1.69}, "centre's_intrinsic_spin_population": 2.1, "dipole_moment_D": 0.61, "highest_filled_level_eV": -7.94, "orbital_gap_eV": 3.92, "zero_point_energy_kJ_per_mol": 9.8, "entropy_at_298_K_J_per_mol_K": 342, "strongest_harmonic_infrared_bands_[cm⁻¹,km/mol]": [[457, 253], [515, 155]], "atoms_Å": "V 0.000 0.000 0.000; Cl -0.416 1.037 -1.829; Cl -1.446 -0.212 1.583; Cl 1.902 -0.922 0.418"}}, {"species": "NEt2", "name": "diethylaminyl radical", "formula": "C4H10N", "smiles": "CC[N]CC", "spin": "doublet", "⟨S²⟩_in_ωB97M-V": 0.754}], "notes_on_the_results": {"doubts": ["ωB97M-V's reaction energy is 52 kJ/mol below CCSD(T)'s 311 (both electronic), so the main value is unsure.", "The DFT code warned of VCl3 in CCSD(T) (reference not lowest), so that method's value is less sure."]}, "run_times": ["search over shapes, conformers and spins, with the learned potential OrbMol-v2, 3 runs (4 to 19 atoms): 16 to 132 s each on 4 vCPUs (AMD EPYC).", "PBE0-D3(BJ) relaxations and vibrations, in the DFT code (19 atoms): 1,406 s on 8 vCPUs (AMD EPYC).", "single points in four functionals, with PBE0's charges and bond orders, in the DFT code (19 atoms): 579 s on 8 vCPUs (AMD EPYC).", "PBE0-D3(BJ) relaxations and vibrations, in the DFT code, 2 runs (4 to 15 atoms): 48 to 1,504 s each on 4 vCPUs (AMD EPYC).", "single points in four functionals, with PBE0's charges and bond orders, in the DFT code, 3 runs (4 to 15 atoms): 64 to 135 s each on 4 vCPUs (AMD EPYC).", "CCSD(T) in a triple-zeta basis, and MP2 in a quadruple-zeta one, in the DFT code (19 atoms): 194 s on one H200.", "CCSD(T) in a triple-zeta basis, and MP2 in a quadruple-zeta one, in the DFT code, 2 runs (4 atoms): 138 to 175 s each on 8 vCPUs (AMD EPYC).", "CCSD(T) in a triple-zeta basis, and MP2 in a quadruple-zeta one, in the DFT code (15 atoms): 129 s on 16 vCPUs (AMD EPYC).", "PBE0-D3(BJ) single points of the two unrelaxed fragments, in the DFT code (4 atoms): 19 s on 8 vCPUs (AMD EPYC)."]}